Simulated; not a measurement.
{"formula": "ZnAlPSe", "space_group": "R3m", "property": "Seebeck coefficient against doping and temperature", "of": {"carriers": "holes"}, "method": {"name": "Boltzmann equation at a constant relaxation time, on HSE06's bands with spin–orbit coupling, as our own script fitted them to its levels and r²SCAN's", "program": "The DFT code and BoltzTraP2 26.3.1"}, "notes": ["BoltzTraP2 interpolated the bands from 333 k-points that symmetry leaves distinct, and misses further points near the edges by about 1 meV.", "Each mass is that of one parabolic band with as many holes and the same conductivity or Seebeck coefficient.", "The values without an axis are for grains of all orientations side by side.", "While one sign of carrier conducts, the coefficient depends on how the relaxation time changes with energy, and not on its length. The second set of values has scattering in proportion to the density of states, which in doped crystals missed measurements by more, nearly always falling short, and sometimes had the wrong sign.", "Doping only moves the Fermi level in the static crystal's bands, which is crude at 10²¹ per cm³. Phonon drag and polarons are left out, and whether the crystal can be so doped or so heated isn't calculated.", "The remaining notes are on the crystal's structure and ground state.", "The gap in r²SCAN is typically 20 to 30% too narrow, by our tests."], "caution": "Some of these results are doubtful; see the notes after them.", "values": {"net_doping_per_cm3": [1e+18, 1e+19, 1e+20, 1e+21], "seebeck_coefficient_microvolt_per_K": {"300 K": [504, 313, 151, 59], "600 K": [632, 435, 249, 108], "900 K": [703, 506, 313, 147]}, "seebeck_coefficient_with_scattering_by_density_of_states_microvolt_per_K": {"300 K": [389, 207, 84, 31], "600 K": [529, 334, 163, 62], "900 K": [608, 411, 226, 91]}, "seebeck_coefficient_by_axis_microvolt_per_K": {"a": {"300 K": [494, 304, 147, 57], "600 K": [625, 428, 244, 106], "900 K": [698, 501, 308, 145]}, "c": {"300 K": [535, 340, 164, 61], "600 K": [649, 451, 261, 111], "900 K": [715, 517, 323, 151]}}, "conductivity_over_relaxation_time_1e18_per_ohm_m_s": {"300 K": [0.04, 0.4, 3.8, 35], "600 K": [0.037, 0.37, 3.7, 35], "900 K": [0.036, 0.36, 3.6, 35]}, "conductivity_over_relaxation_time_by_axis_1e18_per_ohm_m_s": {"a": {"300 K": [0.046, 0.45, 4.1, 36], "600 K": [0.04, 0.4, 3.9, 36], "900 K": [0.038, 0.38, 3.7, 36]}, "c": {"300 K": [0.029, 0.29, 3.2, 34], "600 K": [0.032, 0.32, 3.3, 34], "900 K": [0.033, 0.33, 3.3, 34]}}, "fermi_level_below_the_valence_band_top_eV": {"300 K": [-0.07, -0.01, 0.07, 0.25], "600 K": [-0.22, -0.1, 0.03, 0.24], "900 K": [-0.4, -0.22, -0.03, 0.22]}, "conductivity_mass_in_electron_masses": {"300 K": [0.7, 0.71, 0.74, 0.8], "600 K": [0.75, 0.76, 0.77, 0.8], "900 K": [0.78, 0.78, 0.78, 0.8]}, "seebeck_mass_in_electron_masses": {"300 K": [1.1, 1.1, 1.3, 2.0], "600 K": [1.5, 1.5, 1.6, 2.0], "900 K": [1.7, 1.7, 1.7, 2.0]}, "highest_power_factor_over_relaxation_time_1e10_W_per_m_K2_s": {"300 K": 12, "600 K": 41, "900 K": 76}, "doping_at_that_power_factor_per_cm3": {"300 K": 1e+21, "600 K": 1e+21, "900 K": 1e+21}, "seebeck_coefficient_at_that_power_factor_microvolt_per_K": {"300 K": 59, "600 K": 108, "900 K": 147}, "with_a_coefficient_of_at_least_100_microvolt_per_K": {"highest_power_factor_over_relaxation_time_1e10_W_per_m_K2_s": {"300 K": 9.9}, "doping_at_that_power_factor_per_cm3": {"300 K": 3e+20}, "seebeck_coefficient_at_that_power_factor_microvolt_per_K": {"300 K": 100}}, "gap_of_these_bands_eV": 2.83}, "structure": {"cell": {"a": 3.924, "c": 19.337}, "sites": [["Zn", "3a", 0, 0, 0], ["Al", "3a", 0, 0, 0.4908], ["P", "3a", 0, 0, 0.1207], ["Se", "3a", 0, 0, 0.617]], "relaxed_in": "r²SCAN", "starting_structure": "a calculated one, made by putting other elements into a structure from the Materials Project or the Crystallography Open Database and relaxing it with the learned potential PET-OMat"}, "ground_state": {"method": "r²SCAN", "program": "dft", "energy_above_hull_meV_per_atom": 9, "magnetic_order": "none"}, "notes_on_the_results": {"notes": ["The bands are r²SCAN's, corrected by a fit to HSE06's own levels at 58 k-points. Near the edges the fit misses a point that is left out of it by about 1 meV, on average.", "The bands have a gap of 2.83 eV, against a gap of 2.41 eV in r²SCAN with spin–orbit coupling.", "Within 0.3 eV of their top, the valence bands have maxima at Γ (one valley), at Γ (one valley, 0.04 eV lower) and at Γ (one valley, 0.25 eV lower).", "The highest power factor is sought among the dopings of 10¹⁷ to 10²¹ per cm³ that give the coefficient the carriers' own sign, and leave the Fermi level within 0.5 eV of the gap. At 300, 600 and 900 K it is still rising at one of those limits. At 300 K its coefficient is under 100 μV/K in size, so the carriers' own conduction of heat would leave a poor thermoelectric."], "on_the_method": {"known_error": "In our only tests with gaps over 1 eV in r²SCAN, on three oxides and TiCoSb, whose gaps reach 2.2 eV, it fell short of all 14 measured coefficients, typically by a third."}}, "run_times": {"this_property": ["r²SCAN+SOC single point with band energies, 2 runs (4 atoms, 108 k-points): 11 s (bands at 10 k-points) and 19 s (bands at 58 k-points) on 4 vCPUs (AMD EPYC).", "r²SCAN+SOC single point with band energies, 2 runs (4 atoms, 108 k-points): 12 s (bands at 167 k-points) and 14 s (bands at 154 k-points) on 16 vCPUs (AMD EPYC).", "Gaussian-process model of a hybrid's correction to the bands, 3 runs: 1 to 3 s each on 4 vCPUs (AMD EPYC), summing to 6 s.", "HSE06+SOC single point with band energies, 2 runs (4 atoms, 64 k-points, light settings): 39 s (bands at 20 k-points) and 53 s (bands at 28 k-points) on 16 vCPUs (AMD EPYC).", "BoltzTraP2, band interpolation and Boltzmann transport (4 atoms, 16 bands, 333 irreducible k-points): 16 s on 4 vCPUs (AMD EPYC).", "BoltzTraP2, band interpolation and search for valleys (4 atoms, 16 bands, 333 irreducible k-points): 9 s on 4 vCPUs (AMD EPYC).", "Together these used 36 vCPU-minutes."]}}